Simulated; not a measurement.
{"what": "The passage of one Br atom through monolayer h-BN with a six-atom hole (one ring) whose 6 rim atoms each carry one H.", "series": ["Non-metal atoms through monolayer h-BN with a six-atom hole (one ring) whose 6 rim atoms each carry one H (the atom changes)", "Br atoms through openings in monolayer h-BN (the opening changes)", "Br atoms through sheets with a six-atom hole (one ring) whose 6 rim atoms each carry one H (the sheet changes)"], "method": "Plane-wave PAW DFT in VASP 6.6.1, with Gaussian smearing of 0.01 eV, and a correction of the energy for the cell's dipole. Structures, and every value that names no other method, are from r²SCAN+rVV10 on Γ alone, at its own lattice constant. Structures, paths and vibrations are on quicker settings (450 eV, coarser grids and softer datasets), and the values under energies are single points at 500 eV. At each minimum and top the next lower total moment was tried too. So was the next higher, if the free guest and the empty sheet have that much, if moments were opposed, or if the gap for turning a spin was under 1.2 eV. Where a low-lying state had two or more unpaired electrons on separate atoms, one start with those opposed was tried as well. The values of HSE06+D3(BJ), rev-vdW-DF2, RPBE+D3(0) are single points at those structures, from r²SCAN+rVV10's lowest spin state and any of another total within 0.4 eV, and not their own minima or saddles. D3 is added by the library dftd3, with no three-body term. The periodic cell is neutral, with one guest, and the sheet free-standing, with no substrate or field. Spin is collinear, with no spin–orbit coupling. Energies are static, with no zero-point or thermal terms, except where they say so.", "search": "The learned potential PET-MAD-S 1.6 proposed the structures: it dropped the atom on up to ten spots of each face (or of one, where they're alike) and put it at 16 random places in the sheet, all within 3.5 Å of the defect's middle, and relaxed 7 ways through, of which 2 had their minima relaxed in DFT. The minima and tops given here were then relaxed in r²SCAN+rVV10, with every atom free and the cell fixed, by our own optimiser. A hop's images were roughly relaxed across it, each with a spring to its proposed place, and its saddle was then converged with no spring. A saddle's order was tested only in the guest's own vibrations. The atom was also dropped into the widest channel in r²SCAN+rVV10 itself, and straight over the potential's best landing if that lay within the sheet and no other drop had reached it. The path is the lowest over all those hops, which may be joined through copies by symmetry. Hops that looked far lower than the highest weren't climbed. No path was tried on which the atom stays behind in place of one of the sheet's, or carries one away, so a lower route may exist.", "lab_check": "This kind missed its only measured barrier: r²SCAN+rVV10 gives 4.2 eV for H through flat graphene, four times the 1.0 eV that one lab infers for it (Sun et al., arXiv:1912.09220), perhaps of another process. H's binding to graphene is within 3% of a value inferred from its lifetime on graphite, and Si's bond in graphene's vacancy within 4% of its imaged length. Six of seven observed sites or moments are right. The exception is H on h-BN, which is seen on B in a thin film, and here rests unbonded. Nothing is checked for the chalcogenides, or for a barrier at a defect.", "known_errors": "The search can miss a lower path or minimum. Two random cases that were searched again, harder and from another seed, gave the same within 1 meV, which is too few to say how often. The cell's size is still untested for atoms. The other functionals are at the main one's lattice constant, so part of their spread is strain. In graphene and h-BN, RPBE gains about 0.8 eV for each Å by which the sheet's bonds lengthen in all, which can be most of a low barrier, and rev-vdW-DF2 a third of that. ", "definitions": "A minimum counts if the guest has pulled none of the sheet's atoms from its place and lies within 4.3 Å of the defect's axis, or else only where no other was found. A landing is the lowest such one that an atom dropped from that side relaxed into, which can lie within the sheet, or any lower one on the paths at over 0.5 Å from the middle on that side, if the way from there has the same top. A barrier is the path's top over that landing, so it leaves out the energy to get away again afterwards. The binding energy is the free atom's and the empty sheet's, less that of the deepest minimum that counts, which needn't lie on the path. A height is over the sheet's middle plane, as that lies about the atom. ", "empty_sheet": {"cell": "B33N33H6", "lattice_constant_A": 2.498, "faces_are_alike": true, "widest_straight_channel_radius_to_the_nuclei_A": 1.72, "buckling_A": 0.01, "cell_moment_muB": 0, "gap_between_the_cells_levels_at_Γ_eV": {"r²SCAN+rVV10": 4.93, "HSE06+D3(BJ)": 5.62}, "about": "It was relaxed from the lowest form that an earlier search, in our DFT code, had found from starts near the plain cut. One whose atoms have hopped to other sites could be lower.", "largest_move_as_the_opening_relaxed_A": 0.17}, "free_atom_moment_muB": {"r²SCAN+rVV10": 1.0, "HSE06+D3(BJ)": 1.0, "rev-vdW-DF2": 1.0, "RPBE+D3(0)": 1.0}, "outcome": "In r²SCAN+rVV10 the top lies 0.8 eV over the free atom, so a landed atom leaves the sheet more easily than it passes, unless leaving has as high a barrier, which wasn't calculated.", "energies": {"barrier_from_above_eV": {"r²SCAN+rVV10": 1.4, "HSE06+D3(BJ)": 1.56, "rev-vdW-DF2": 1.22, "RPBE+D3(0)": 1.11}, "binding_energy_eV": {"r²SCAN+rVV10": 0.61, "HSE06+D3(BJ)": 0.48, "rev-vdW-DF2": 0.69, "RPBE+D3(0)": 0.61}, "top_over_the_free_atom_eV": {"r²SCAN+rVV10": 0.79, "HSE06+D3(BJ)": 1.08, "rev-vdW-DF2": 0.54, "RPBE+D3(0)": 0.5}, "deepest_minimum_over_half_a_molecule_of_Br₂_eV": {"r²SCAN+rVV10": 0.54, "HSE06+D3(BJ)": 0.67, "rev-vdW-DF2": 0.55, "RPBE+D3(0)": 0.51}, "top_over_half_a_molecule_of_Br₂_eV": {"r²SCAN+rVV10": 1.94, "HSE06+D3(BJ)": 2.23, "rev-vdW-DF2": 1.77, "RPBE+D3(0)": 1.62}, "deepest_minimum_over_an_adatom_on_the_perfect_sheet_eV": {"r²SCAN+rVV10": -0.09, "HSE06+D3(BJ)": -0.06, "rev-vdW-DF2": -0.1, "RPBE+D3(0)": -0.13}, "top_over_an_adatom_on_the_perfect_sheet_eV": {"r²SCAN+rVV10": 1.31, "HSE06+D3(BJ)": 1.5, "rev-vdW-DF2": 1.12, "RPBE+D3(0)": 0.98}}, "agreement": {"barrier_from_above": "The 4 functionals span 0.45 eV (32% of r²SCAN+rVV10's value), and agree on the sign.", "binding_energy": "The 4 functionals span 0.21 eV (34% of r²SCAN+rVV10's value), and agree on the sign.", "top_over_the_free_atom": "The 4 functionals span 0.58 eV (73% of r²SCAN+rVV10's value), and agree on the sign.", "note": "At the top the sheet's bonds are 0.70 Å longer in all than at the landing. By a fit across our cases, that alone lowers RPBE+D3(0)'s value by about 0.6 eV, as the sheet isn't at its own lattice constant, so the spread here isn't that of the fully relaxed methods."}, "the_guest's_vibrations_per_cm": {"about": "Harmonic, and negative where imaginary. The sheet is held still, so the top's lowest, which is taken as the one along the path, can be real. Those under about 100, or 200 for H, are within the noise.", "at_the_landing_from_above": [19, 37, 100], "at_the_top": [-18, 183, 192]}, "what_zero_point_energy_would_add_to_the_barrier_eV": 0.01, "rates": {"about": "Passages a second of an atom at the upper landing, by harmonic transition-state theory with no tunnelling: the prefactor times exp(−barrier/kT). The prefactor has only the guest's own vibrations and zero-point energy, with the sheet held still and soft or imaginary modes taken as at least 50 cm⁻¹, so it's rough, by a factor of ten or more. It leaves out getting away on the far side, and the atom's leaving, pairing or etching the sheet by easier ways.", "at_25_C": {"log10_of_the_prefactor_per_s": 11.3, "log10_of_the_rate_per_s": {"r²SCAN+rVV10": -12.4, "HSE06+D3(BJ)": -15.1, "rev-vdW-DF2": -9.3, "RPBE+D3(0)": -7.5}, "spread_in_decades": 7.6}, "at_400_C": {"log10_of_the_prefactor_per_s": 11.3, "log10_of_the_rate_per_s": {"r²SCAN+rVV10": 0.8, "HSE06+D3(BJ)": -0.4, "rev-vdW-DF2": 2.2, "RPBE+D3(0)": 3.0}, "spread_in_decades": 3.4}}, "landing_from_above": {"height_A": 2.58, "nearest_neighbours_A": {"N": [2.66]}, "moment_in_the_guest's_paw_sphere_muB": 0.49, "guest_bader_charge_e": -0.26, "largest_move_of_a_sheet_atom_A": 0.3, "cell_moment_muB": {"r²SCAN+rVV10": 1.0, "HSE06+D3(BJ)": 1.0, "rev-vdW-DF2": 1.0, "RPBE+D3(0)": 1.0}, "gap_between_the_cells_levels_at_Γ_eV": {"r²SCAN+rVV10": 1.13, "HSE06+D3(BJ)": 1.98}}, "top_of_the_path": {"height_A": -0.11, "nearest_neighbours_A": {"B": [2.07]}, "moment_in_the_guest's_paw_sphere_muB": 0.11, "guest_bader_charge_e": -0.52, "largest_move_of_a_sheet_atom_A": 1.98, "cell_moment_muB": {"r²SCAN+rVV10": 1.0, "HSE06+D3(BJ)": 1.0, "rev-vdW-DF2": 1.0, "RPBE+D3(0)": 1.0}, "gap_between_the_cells_levels_at_Γ_eV": {"r²SCAN+rVV10": 0.86, "HSE06+D3(BJ)": 1.51}, "energy_of_deforming_the_sheet_alone_eV": 2.61}, "path": {"about": "From above to below, in r²SCAN+rVV10 on the quicker settings. Energies count from the landing from above, and the images' include the smearing's entropy. Images are only roughly relaxed, on springs, and can lie a few per cent over a saddle. Of two humps in a hop that mirror each other only one was climbed.", "steps": [{"minimum_eV": 0.0, "height_A": 2.58, "nearest_neighbours_A": {"N": [2.66]}}, {"hop": "climbed", "top_eV": 1.36, "images_height_A": [2.58, 2.44, 2.27, 2.1, 1.93, 1.82, 1.77, 1.75, 1.37, 0.86, 0.31, -0.11, -0.8, -1.22, -1.47, -1.65], "images_eV": [0.0, 0.02, 0.06, 0.13, 0.21, 0.26, 0.26, 0.35, 0.7, 1.07, 1.3, 1.36, 1.2, 0.97, 0.79, 0.72], "images_cell_moment_muB": [1.0, 1.0, 1.0, 1.0, 1.0, 1.0, 1.0, 1.0, 1.0, 1.0, 1.0, 1.0, 1.0, 1.0, 1.0, 1.0]}, {"minimum_eV": 0.72, "height_A": -1.65, "nearest_neighbours_A": {"B": [2.07]}}, {"hop": "climbed", "top_eV": 0.87, "images_height_A": [-1.65, -1.4, -1.71, -1.82, -1.82, -1.94, -1.97, -1.98, -2.05, -2.11, -2.23, -2.36, -2.48, -2.58], "images_eV": [0.72, 0.78, 0.87, 0.48, 0.28, 0.28, 0.2, 0.23, 0.18, 0.13, 0.07, 0.03, 0.01, 0.0], "images_cell_moment_muB": [1.0, 1.0, 1.0, 1.0, 1.0, 1.0, 1.0, 1.0, 1.0, 1.0, 1.0, 1.0, 1.0, 1.0]}, {"minimum_eV": 0.0, "height_A": -2.58, "nearest_neighbours_A": {"N": [2.66]}}], "crosses_this_far_from_the_axis_A": 0.8, "higher_paths_tops_eV": [1.51]}, "structures": {"about": "Cartesian positions in Å, from r²SCAN+rVV10, of the guest and then of 24 of the sheet's atoms about its way.", "cell": [[14.99, 0.0, 0.0], [-7.495, 12.982, 0.0], [0.0, 0.0, 14.0]], "empty": ["B -1.25 3.61 0.00", "N 0.00 2.95 0.00", "B 2.50 -2.89 0.00", "N 2.55 -1.47 0.00", "B 2.53 1.46 0.01", "N 3.75 0.73 0.00", "B 1.25 3.61 0.00", "N 2.51 2.88 0.00", "B 3.75 -0.72 0.00", "N -3.75 0.73 0.00", "B -2.50 -2.89 0.00", "N -1.24 -3.61 0.00", "B -3.75 -0.72 0.00", "N -2.55 -1.47 -0.01", "B -2.53 1.46 0.00", "N -2.51 2.88 0.00", "B 0.00 -2.92 0.00", "N 1.24 -3.61 0.00", "H 0.00 -1.72 0.00", "H -1.68 -0.97 -0.01", "H -1.49 0.86 0.00", "H 0.00 1.94 0.00", "H 1.49 0.86 0.01", "H 1.68 -0.97 0.01"], "landing_from_above": ["Br 0.00 2.35 2.43", "B -1.27 3.62 -0.13", "N 0.00 2.94 -0.16", "B 2.50 -2.89 0.13", "N 2.55 -1.47 0.11", "B 2.53 1.46 -0.17", "N 3.75 0.73 -0.06", "B 1.27 3.62 -0.13", "N 2.51 2.89 -0.17", "B 3.75 -0.72 0.02", "N -3.75 0.73 -0.07", "B -2.50 -2.89 0.13", "N -1.25 -3.61 0.17", "B -3.75 -0.72 0.02", "N -2.55 -1.47 0.10", "B -2.53 1.46 -0.17", "N -2.51 2.89 -0.17", "B 0.00 -2.92 0.21", "N 1.25 -3.61 0.17", "H 0.00 -1.72 0.29", "H -1.68 -0.97 0.14", "H -1.50 0.86 -0.29", "H 0.00 1.94 -0.28", "H 1.50 0.86 -0.29", "H 1.68 -0.97 0.14"], "top_of_the_path": ["Br -0.74 0.39 -0.17", "B -1.22 3.65 -0.60", "N 0.03 3.10 -1.03", "B 2.49 -2.88 0.20", "N 2.54 -1.46 0.02", "B 2.60 1.49 -0.72", "N 3.77 0.74 -0.34", "B 1.29 3.68 -0.70", "N 2.55 2.92 -0.63", "B 3.75 -0.71 -0.13", "N -3.70 0.69 0.20", "B -2.53 -2.94 0.73", "N -1.25 -3.65 0.69", "B -3.76 -0.76 0.51", "N -2.65 -1.53 0.96", "B -2.54 1.39 -0.39", "N -2.45 2.87 -0.37", "B 0.02 -2.97 0.77", "N 1.25 -3.62 0.41", "H 0.07 -1.84 1.15", "H -1.79 -1.04 1.15", "H -2.59 1.06 -1.64", "H 0.05 2.13 -1.28", "H 1.66 0.89 -1.14", "H 1.66 -0.96 0.01"]}, "run_times": ["r²SCAN+rVV10 relaxations of the perfect sheet's unit in VASP, at eight lattice constants (2 atoms): 412 s on 8 vCPUs (AMD EPYC).", "r²SCAN+rVV10 relaxation in VASP, with any trials of other spin states, 7 runs (72 to 73 atoms): 176 to 6,856 s each on 16 vCPUs (AMD EPYC, Intel Xeon).", "a search for resting places and paths, by the learned potential PET-MAD-S 1.6 (73 atoms): 834 s on 8 vCPUs (AMD EPYC).", "r²SCAN+rVV10 relaxation of one image across its path, in VASP, 55 runs (73 atoms): 524 to 4,007 s each on 16 vCPUs (AMD EPYC, Intel Xeon).", "r²SCAN+rVV10 search for a saddle in VASP, with the guest's vibrations and any trials of other spin states there, 3 runs (73 atoms): 2,158 to 3,750 s each on 16 vCPUs (AMD EPYC, Intel Xeon).", "r²SCAN+rVV10 search for a saddle in VASP, which didn't settle (73 atoms): 5,387 s on 16 vCPUs (AMD EPYC).", "single points in VASP, with any trials of other spin states, by r²SCAN+rVV10, rev-vdW-DF2, RPBE+D3(0), 3 runs (72 to 73 atoms): 350 to 977 s each on 16 vCPUs (AMD EPYC).", "single points in VASP, with any trials of other spin states, by r²SCAN+rVV10, HSE06+D3(BJ), 3 runs (72 to 73 atoms): 269 to 620 s each on 32 vCPUs (AMD EPYC).", "single points in VASP, with any trials of other spin states, by r²SCAN+rVV10 (72 atoms): 166 s on 16 vCPUs (Intel Xeon).", "the guest's vibrations by finite differences, in r²SCAN+rVV10, in VASP (73 atoms): 961 s on 16 vCPUs (AMD EPYC).", "single points in VASP, with any trials of other spin states, by r²SCAN+rVV10, rev-vdW-DF2, RPBE+D3(0), 2 runs (1 to 2 atoms): 210 to 493 s each on 8 vCPUs (AMD EPYC).", "single points in VASP, with any trials of other spin states, by r²SCAN+rVV10, HSE06+D3(BJ), 2 runs (1 to 2 atoms): 146 to 341 s each on 8 vCPUs (AMD EPYC).", "single points in VASP, with any trials of other spin states, by r²SCAN+rVV10 (1 atoms): 458 s on 8 vCPUs (AMD EPYC).", "r²SCAN+rVV10 relaxation in VASP, with any trials of other spin states (2 atoms): 178 s on 8 vCPUs (AMD EPYC)."]}